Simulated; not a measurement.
{"formula": "Cs2SiP2", "space_group": "Ibam", "property": "vacancy", "of": {"defect": "P vacancy", "charge": 0}, "method": {"name": "r²SCAN+rVV10 supercell, relaxed in a fixed cell", "program": "dft", "known_error": "In 25 pure metals the vacancy's energy was 0.3 eV from the measured one on average and up to 1.1 eV off, and five vacancies other than O's in compounds with a gap were 0.2 to 1.1 eV too low; no alloy or metallic compound was checked, and of magnetic compounds only two oxides, whose O vacancies were 0.3 and 0.9 eV too high."}, "notes": ["It is in a supercell of 60 atoms that repeats every 12.3 Å.", "In the compound the chemical potential of P is at most its element's, and wherever it is lower, the vacancy costs less by as much.", "Only the neutral defect was calculated, though in a crystal with a gap a charged one may cost less.", "The remaining notes are on the crystal's structure and ground state.", "The gap in r²SCAN+rVV10 is typically 20 to 30% too narrow, by our tests."], "structure": {"cell": {"a": 7.413, "b": 14.144, "c": 6.171}, "sites": [["Cs", "8j", 0.1624, 0.351, 0], ["Si", "4a", 0, 0, 0.25], ["P", "8j", 0.153, 0.0874, 0]], "relaxed_in": "r²SCAN+rVV10", "starting_structure": "a measured one from the Crystallography Open Database"}, "values": {"formation_energy_with_its_atom_put_in_its_element_eV": 2.89, "the_same_with_no_atom_moved_eV": 2.98, "element_as": "black P (space group Cmce; measured enthalpies usually start from red P or else from white P, which lies higher)", "change_of_net_moment_muB": 1.0}, "ground_state": {"method": "r²SCAN+rVV10", "program": "dft", "energy_above_hull_meV_per_atom": 0, "magnetic_order": "none"}, "notes_on_the_results": {"notes": ["Relaxing moves the nearest atoms: 2 Si by 0.09 Å inwards.", "The crystal's gap in r²SCAN+rVV10 is 1.57 eV, and the vacancy leaves 1.0 electrons in it, about 0.5 eV above the valence band, and 1.0 empty states in it, about 1.2 eV above the valence band.", "A learned potential (PET-OMat) gave DFT its first guess, and found no other low minimum by pushing the atoms around this vacancy."]}, "run_times": {"this_property": ["The learned potential PET-OMat, relaxations of a supercell with a vacancy (59 atoms, 1 defect position): 42 s on 16 vCPUs (AMD EPYC).", "r²SCAN+rVV10 relaxation in a fixed cell, 3 runs (4 k-points, 5 steps): from 29 s (59 atoms) to 79 s (59 atoms, spin-polarised) on 16 vCPUs (Intel Xeon), summing to 2.3 min.", "r²SCAN+rVV10 single point, 4 runs (59 atoms, spin-polarised): from 52 s (4 k-points) to 1.8 min (8 k-points) on 16 vCPUs (Intel Xeon), summing to 4.7 min.", "r²SCAN+rVV10 single point, 2 runs (10 atoms): 10 s (24 k-points) and 12 s (48 k-points) on 4 vCPUs (Intel Xeon).", "Together these used 2.1 vCPU-hours.", "Its runs, timed or not, include those on the perfect crystal, but not any shared ones behind its element's energy."]}}